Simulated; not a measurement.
{"formula": "ScMgAg2", "space_group": "Fm-3m", "property": "optical response and colour of a metal", "method": {"name": "r²SCAN", "program": "dft", "known_error": "In our tests on 21 metals, its reflectance near 633 nm missed the measured one by 4 percentage points in the median, but by 19 to 28 in copper, TiN and AuAl₂, and in an earlier test by 38 in VN."}, "notes": ["The spectrum is that of independent particles, without local fields or spin–orbit coupling. The free electrons' damping isn't calculated, but taken as 0.1 eV. The transitions between bands are smeared by 0.1 eV, and their lifetimes, which would smooth peaks and dips, are left out.", "A reflectance is a flat surface's at normal incidence, and the colour is that of its mirror reflection in daylight. They and ε are means over polarisations. The film is free-standing and has that mean ε, and the sunlight is AM1.5G. The sphere is far smaller than the wavelength, and a value for a range is a mean over photon energy. The dip is the lowest clear local minimum from 390 to 750 nm, and its place is only rough.", "r²SCAN puts the filled d bands of Ag too high, so any transitions from them begin too low, in a true metal by some tenths of an eV.", "The lowest plasmon is taken as the first energy at which ε₁ rises through zero with an ε₂ under 2, or under 5 if that zero is sharp. The strongest peak of energy loss can lie far higher. Over 8 eV ε₁ often grazes zero, so the plasmon can be many eV wide, and another zero could have counted. Its energy hasn't been tested against measurement."], "values": {"unscreened_plasma_energy_of_free_electrons_eV": 5.51, "lowest_plasmon_eV": 10.99, "interband_onset_eV": null, "reflectance_percent": {"450 nm": 49, "550 nm": 51, "633 nm": 52, "650 nm": 53}, "permittivity_at_633_nm": {"ε1": -4.0, "ε2": 9.6}, "dip_in_reflectance": {"wavelength_nm": 400, "reflectance_percent": 34}, "interband_ε2": {"0.5 eV": 94, "0.75 eV": 41, "1 eV": 18, "1.25 eV": 11, "1.5 eV": 6.8, "2 eV": 9.8, "3 eV": 5.6, "5 eV": 9.4}, "plasmonic_quality_−ε1/ε2_at_633_nm": 0.41, "colour_CIELAB": {"L*": 77, "a*": 4, "b*": 5, "C*": 6}, "sunlight_absorbed_by_an_opaque_piece_percent": 33, "daylight_through_a_10_nm_film_percent": 44, "absorption_of_a_small_sphere_in_water_um2_per_um3": {"400 to 700 nm": 32, "700 to 1350 nm": 6.0}, "mean_interband_ε2_from_800_to_2500_nm": 28}, "structure": {"cell": {"a": 6.711}, "sites": [["Sc", "4a", 0, 0, 0], ["Mg", "4b", 0.5, 0.5, 0.5], ["Ag", "8c", 0.25, 0.25, 0.25]], "relaxed_in": "r²SCAN", "starting_structure": "a calculated one from the Open Quantum Materials Database"}, "ground_state": {"method": "r²SCAN", "program": "dft", "energy_above_hull_meV_per_atom": 0, "magnetic_order": "none"}, "notes_on_the_results": {"notes": ["The mean ε₁ first rises through zero at 3.08 eV, but with an ε₂ of 6.1 that is too damped to count as a plasmon. The lowest zero that is sharp, or has little loss, is the plasmon at 10.99 eV.", "Up to 8 eV, the mean ε₂ of the transitions between bands has local peaks of 10 at 2.0 eV, 10 at 5.3 eV and 4.3 at 6.8 eV. It is already over 1 at 0.3 eV, the lowest energy that is looked at, so no onset is given. A clear window, in which it stays under 1 just above the plasmon, is looked for only where the plasmon lies under 5 eV.", "Between 0.5 and 5 eV, a small sphere of it in water absorbs with its most prominent peak at 2.96 eV, where its cross-section for each volume is 50 μm² per μm³ and ε is −2.0 + 5.9i. The sphere's plasmon needs ε₁ near −3.5 and a small ε₂."]}, "run_times": {"this_property": ["r²SCAN single point with independent-particle optics (4 atoms, 9×9×9 k-mesh, 28 empty bands): 83 s on 4 vCPUs (AMD EPYC)."]}}